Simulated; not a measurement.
{"formula": "C6H6S6", "space_group": "P2_1/c", "property": "spin–orbit splittings at the band edges", "method": {"name": "r²SCAN with spin–orbit coupling", "program": "dft", "known_error": "In our tests on 11 semiconductors with no atom heavier than tellurium, r²SCAN's split-off energies were typically 5% under the measured ones (in Carrier and Wei, arXiv:cond-mat/0403409), while its gaps are usually too narrow, and its spin splittings have had only one test against measurement (Sakano et al., arXiv:1205.3005)."}, "notes": ["The bands, and so the gap, were made self-consistent with spin–orbit coupling, with no atom moved.", "The crystal has an inversion, which with time reversal keeps every level twofold, so no band's spins are split.", "Coordinates of k are in the reciprocal axes of the conventional cell.", "The remaining notes are on the crystal's structure and ground state.", "In a crystal of molecules, the gap in r²SCAN+rVV10 was typically 35 to 45% narrower than by G₀W₀ in our tests."], "caution": "The crystal's structure or ground state is in some doubt; see the notes after the results.", "structure": {"cell": {"a": 8.021, "b": 6.016, "c": 10.131, "beta": 103.6}, "sites": [["C", "4e", 0.069, 0.0606, 0.4728], ["C", "4e", 0.3915, 0.7245, 0.5675], ["C", "4e", 0.3991, 0.5741, 0.1252], ["H", "4e", 0.018, 0.2187, 0.4267], ["H", "4e", 0.5028, 0.6164, 0.5933], ["H", "4e", 0.5182, 0.525, 0.1949], ["S", "4e", 0.1356, 0.5904, 0.8376], ["S", "4e", 0.2206, 0.6223, 0.4419], ["S", "4e", 0.2538, 0.1429, 0.606]], "relaxed_in": "r²SCAN+rVV10", "starting_structure": "a measured one from the Crystallography Open Database"}, "values": {"r²SCAN_gap_without_the_coupling_eV": 2.51, "r²SCAN_gap_with_the_coupling_eV": 2.51, "valence_top_at": "zone-boundary point k = (0.5, 0.5, 0)", "conduction_bottom_at": "near k = (0.5, 0.46, 0)", "valence_spin_splitting_meV": 0, "valence_spin_splitting_coefficient_α_eV_Å": 0, "conduction_spin_splitting_meV": 0, "conduction_spin_splitting_coefficient_α_eV_Å": 0}, "ground_state": {"method": "r²SCAN+rVV10", "program": "dft", "energy_above_hull_meV_per_atom": 220, "magnetic_order": "none"}, "notes_on_the_results": {"notes": ["Without the coupling, neither edge is a threefold level that lies clear of the other bands, so no split-off energy is given.", "The remaining notes are on the crystal's structure and ground state.", "Another structure of this formula, a measured one (COD 2007879) in space group P2_1/c too, made of separate C₄H₄S₄ molecules, lies 67 meV per atom below the crystal."]}, "run_times": {"this_property": ["r²SCAN single point (36 atoms, 24 k-points): 11 s on 4 vCPUs (AMD EPYC).", "r²SCAN single point (36 atoms, 80 k-points): 11 s on 16 vCPUs (AMD EPYC).", "r²SCAN single point with band energies, 3 runs (36 atoms, 24 k-points): from 9 s (bands at 17 k-points) to 13 s (bands at 44 k-points) on 16 vCPUs, summing to 35 s.", "r²SCAN+SOC single point with band energies (36 atoms, 24 k-points, with a search for the band edges over many further k-points): 19 s on 16 vCPUs (AMD EPYC).", "Together these used 18 vCPU-minutes."]}}